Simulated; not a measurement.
{"formula": "Rb2NaTl3Br6", "space_group": "C2/m", "property": "orbital make-up of the electronic states", "method": {"name": "r²SCAN+rVV10, with Löwdin's projections of the states", "program": "our DFT code", "known_error": "In our tests on 61 crystals, our DFT code and VASP agreed within 0.05 eV on a centre and 1 point on a share nine times in ten, but another choice of orbitals often changes a share by 10 to 60% of itself, and typically moves a centre by 0.1 eV, or by 0.3 for an early metal's d and 0.7 for a metal's p."}, "notes": ["Our DFT code projects the states on free atoms' orbitals, made orthogonal by Löwdin's method, and our own script averages over energy, so counts and shares are approximate.", "A shell's centre is the mean energy of the middle 80% of its filled states, over all its element's atoms, and its marks are the means around their 10% and 90% points. Its count includes its share of the bonds, so a formally empty shell has one too.", "Energies are from the valence-band top, and states are counted down to −17 eV. A shell may have gaps between its marks, so its centre is a mean and needn't be a level. Weight in a distant band can pull a mark far out, and the centre too.", "The shares of the highest filled and the lowest empty state are means over any states that are degenerate with them. Those within 0.3 eV can differ, since a flatter band nearby can outweigh that state.", "The rest of the states lies in shells that aren't named, such as most elements' outer s, or in no orbital, as between the atoms. Most metals' empty p shells aren't projected on, so their neighbours' counts and shares take in part of that weight.", "These states are calculated without spin–orbit coupling, which would split Br 4p, Rb 4p and Tl 6p.", "The remaining notes are on the crystal's structure and ground state.", "Without spin–orbit coupling, the gap in r²SCAN+rVV10 of a halide of Tl or Pb is typically about 10% too narrow.", "With spin–orbit coupling a gap in r²SCAN+rVV10 is usually too narrow, so it needn't be nearer the real one than the gap without."], "values": {"filled_shells": {"Rb 4p": {"electrons_per_atom": 6.0, "centre_eV": -9.47, "lower_mark_eV": -9.5, "upper_mark_eV": -9.4}, "Tl 6s": {"electrons_per_atom": 1.9, "centre_eV": -3.36, "lower_mark_eV": -4.3, "upper_mark_eV": -0.2}, "Tl 6p": {"electrons_per_atom": 0.8, "centre_eV": null, "lower_mark_eV": null, "upper_mark_eV": -1.3}, "Br 4p": {"electrons_per_atom": 5.6, "centre_eV": -1.34, "lower_mark_eV": -2.5, "upper_mark_eV": -0.5}}, "shares_within_0.3_eV_of_the_valence_band_top_percent": {"Br 4p": 73, "Tl 6s": 25, "the rest": 2}, "shares_within_0.3_eV_of_the_conduction_band_bottom_percent": {"Tl 6p": 66, "Br 4p": 3, "the rest": 30}, "shares_of_the_highest_filled_state_percent": {"Br 4p": 76, "Tl 6s": 23, "the rest": 1}, "shares_of_the_lowest_empty_state_percent": {"Tl 6p": 64, "Br 4p": 1, "the rest": 36}}, "structure": {"cell": {"a": 8.097, "b": 13.85, "c": 8.042, "beta": 109.27}, "sites": [["Rb", "4g", 0, 0.3364, 0], ["Na", "2a", 0, 0, 0], ["Tl", "2d", 0, 0.5, 0.5], ["Tl", "4h", 0, 0.1738, 0.5], ["Br", "4i", 0.2215, 0, 0.744], ["Br", "8j", 0.2282, 0.1515, 0.2348]], "relaxed_in": "r²SCAN+rVV10", "starting_structure": "a calculated one from the Alexandria database"}, "ground_state": {"method": "r²SCAN+rVV10", "program": "our DFT code", "energy_above_hull_meV_per_atom": 34, "magnetic_order": "none"}, "notes_on_the_results": {"notes": ["Part of Tl 6p lies far down, among the s bands, which pull its lower mark down to −13.6 eV, and can pull its centre too, which comes out at −3.50 eV, so neither is given as a value.", "The highest energy at which Rb 4p holds most of the states is −9.38 eV, and the next band begins 4.95 eV above that."]}, "run_times": {"this_property": ["Our DFT code, r²SCAN+rVV10 single point with density of states (12 atoms, 4×4×4 k-mesh, 648-point k-mesh for the density of states): 56 s on 16 vCPUs (Intel Xeon)."]}}